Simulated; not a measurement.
{"formula": "Sm2NiSnO6", "space_group": "P2_1/c", "property": "magnetic ground state among collinear orders", "method": {"name": "r²SCAN+U (U = 2.4 eV on Ni)", "program": "our DFT code", "known_error": "On oxides and halides with a U in our tests, it told rightly whether a magnet has a net moment or is an antiferromagnet in 158 of 184, missed measured ordered moments by 0.3 μB on average, and gave an order to 10 of 11 that really have none. Its competing phases and elements may have used any of our builds. Put on one zero, their energies agreed within 0.13 meV per atom in nine of ten, but about one magnetic run in fifty ended in another state."}, "notes": ["The moments are spins alone, and a site's is that within a sphere whose radius is about 0.4 of its atom's shortest bond.", "A label such as O1 counts that element's sites, in the structure's order.", "The values with spin–orbit coupling rest on a further run, with no atom moved and the spins started along c. All the others leave it out. That run, and the one without it on the same k-points, are VASP's in r²SCAN+U, since our DFT code can't add it with our PAW files that hold 4f electrons in the core. VASP's hold them there too.", "Sm is calculated as trivalent, with its 4f electrons held in the core, so their moment and levels are left out. Its PAW file is pslibrary's, regenerated with an added f projector that was set by agreement with VASP.", "Sm's empty 4f level may really lie below the conduction band, and narrow the gap.", "In our tests on oxides of divalent Mn or Ni, the gap in r²SCAN with a U was mostly too narrow, by up to 1.8 eV.", "The ground state's values with spin–orbit coupling are our DFT code's without it, plus the changes that VASP finds in r²SCAN+U, since our DFT code can't add it with our PAW files that hold 4f electrons in the core."], "caution": "Some of these results are doubtful; see the notes after them.", "structure": {"cell": {"a": 5.455, "b": 5.754, "c": 9.496, "beta": 124.2}, "sites": [["Sm", "4e", 0.2291, 0.0655, 0.7491], ["Ni", "2a", 0, 0, 0], ["Sn", "2d", 0.5, 0, 0.5], ["O", "4e", 0.139, 0.1941, 0.4435], ["O", "4e", 0.2492, 0.7008, 0.4406], ["O", "4e", 0.3641, 0.041, 0.2509]], "relaxed_in": "r²SCAN+U (U = 2.4 eV on Ni)", "starting_structure": "a calculated one from the Alexandria database"}, "values": {"magnetic_order_without_4f_moments": "antiferromagnetic", "kind_of_order_is_decided_in_this_method": true, "net_moment_without_4f_moments_μB_per_formula_unit": 0.0, "site_moments_without_4f_moments_μB": {"Ni": [1.71, -1.71], "O1": [0.03, -0.03], "O2": [0.03, -0.03], "O3": [0.03, -0.03]}, "with_spin_orbit": {"sizes_of_spin_moments_without_4f_moments_μB": {"Ni": 1.72}}, "without_it_on_the_same_k_points": {"sizes_of_spin_moments_without_4f_moments_μB": {"Ni": 1.72}}, "list_of_orders": [{"order": "the ground state's order (spins opposed in all of the Ni–Ni pairs at 5.45 Å, half at 5.55 Å and all at 5.75 Å)", "energy_meV_per_magnetic_atom": -2.9}, {"order": "spins opposed in none of the Ni–Ni pairs at 5.45 Å, half at 5.55 Å and all at 5.75 Å", "energy_meV_per_magnetic_atom": -2.4}, {"order": "spins opposed in none of the Ni–Ni pairs at 5.45 Å, all at 5.55 Å and none at 5.75 Å", "energy_meV_per_magnetic_atom": -2.4}, {"order": "spins opposed in all of the Ni–Ni pairs at 5.45 Å, none at 5.55 Å and none at 5.75 Å", "energy_meV_per_magnetic_atom": -1.7}, {"order": "parallel spins", "energy_meV_per_magnetic_atom": 0}]}, "ground_state": {"method": "r²SCAN+U", "program": "our DFT code", "energy_above_hull_meV_per_atom": 21}, "notes_on_the_results": {"notes": ["By their coarse meshes of k-points, the list's energies can be several meV off.", "Spins are opposed in all of the Ni–Ni pairs at 5.45 Å and in half at 5.55 Å. The spins form alternating (1 1 −1) layers, 4.0 Å apart.", "This is the lowest state found from nine collinear starts. The list's distances and energies, per Ni, are from rougher runs with fewer k-points, on the structure relaxed from parallel spins. With the full k-points, and relaxed only where that promised a gain, this state lies 2.9 meV per Ni below parallel spins. Relaxing this order promised next to no gain, so its structure is the one to which the parallel start relaxed. The list leaves out further states, from −1.6 up."]}}